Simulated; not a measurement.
{"formula": "HgCd2SeS2", "space_group": "Cmc2_1", "property": "point defect", "of": {"defect": "Li on Cd's site"}, "method": {"name": "HSE06 supercell at one k-point, with the atoms held where r²SCAN+rVV10 left them after a search in PBEsol, and corrected for its size", "program": "VASP 6.6.1, with our DFT code for the band gap and the permittivities, and pydefect 0.10.1 for the correction"}, "notes": ["Charges from +1 to −1 were calculated, in a supercell of 48 atoms whose images lie 10.0 Å apart. There, at one mean-value k-point, away from Γ, VASP relaxed ten defect structures with PBEsol, and then, with r²SCAN+rVV10, the best at each charge that the defect held. A relaxation stops, often at its first step in the second functional, once it is predicted to gain under 4 meV more in the first or 8 meV in the second, and that gain is counted. One that runs out of steps may have up to 50 meV left. The size correction (after Kumagai and Oba) uses a static permittivity of 11.2 to 13.3 by axis.", "This Li has no valence electron left to give once the defect's charge is −1, so at +1 the further holes are on the host's atoms. Only the nearest neighbours are listed, so longer bonds may be left out.", "The remaining notes are on the crystal's structure and ground state.", "Without spin–orbit coupling, a narrow gap in r²SCAN+rVV10 of a compound of Sb, Te, Hg or Tl can be too wide as well as too narrow."], "structure": {"cell": {"a": 12.623, "b": 7.278, "c": 6.87}, "sites": [["Hg", "4a", 0, 0.1774, 0], ["Cd", "8b", 0.1722, 0.3383, 0.4831], ["Se", "4a", 0, 0.1718, 0.6115], ["S", "8b", 0.1696, 0.3363, 0.114]], "relaxed_in": "r²SCAN+rVV10", "starting_structure": "a calculated one from the Alexandria database"}, "values": {"host_band_gap_eV": 1.39, "stable_charges": [1, -1], "transition_levels": [{"charges": "+1/-1", "above_valence_band_eV": 0.22, "below_conduction_band_eV": 1.17}]}, "ground_state": {"method": "r²SCAN+rVV10", "program": "our DFT code", "energy_above_hull_meV_per_atom": 29, "magnetic_order": "none"}, "notes_on_the_results": {"notes": ["VASP then ran HSE06 on two of the defect's structures and on the perfect cell, with the atoms held. Those are the states that were stable in r²SCAN or might become so, and the hybrid hasn't tested any other charge. The valence-band top is the perfect cell's highest level, moved by r²SCAN's step from its k-point to the true top, and the gap of 1.4 eV is HSE06's by our DFT code. These values leave out spin–orbit coupling, which narrows the ground state's gap by 0.03 eV.", "As the Fermi level rises through the gap, the defect's charge goes from +1 to −1. (+1/−1) lies 0.22 eV above the valence-band top and 1.17 eV below the conduction-band bottom. It takes more than one electron at once (negative U), and there the charge 0 lies 0.17 eV higher by a hydrogen-like estimate.", "Counting from the valence-band top, the study from r²SCAN+rVV10's energies, in the same gap, has (+1/−1) at 0.05 eV.", "At a charge of −1, it has 3 S at 2.43 Å and 1 Se at 2.58 Å, where Cd had 3 S at 2.53 Å and 1 Se at 2.64 Å. At a charge of +1, it has 3 S at 2.31 to 2.42 Å and 1 Se at 2.43 Å, where Cd had 3 S at 2.53 Å and 1 Se at 2.64 Å, and lies 0.4 Å off the site, and 2 S atoms have moved 1.1 Å off their sites, and two S have formed a bond of 2.11 Å."], "on_the_method": {"known_error": "Only two deep acceptors' levels were checked, which were 0.06 and 0.13 eV deeper than measured."}}, "run_times": {"this_property": ["Our DFT code, r²SCAN single point, 2 runs (12 atoms): 14 s (36 k-points) and 27 s (120 k-points) on 4 vCPUs (AMD EPYC).", "Our DFT code, r²SCAN single point with band energies (12 atoms, 72 k-points, bands at 84 k-points): 18 s on 16 vCPUs (AMD EPYC).", "Our DFT code, r²SCAN single point with band energies (12 atoms, 72 k-points, bands at 4 k-points): 24 s on 4 vCPUs (AMD EPYC).", "Our DFT code, HSE06 single point (12 atoms, 60 k-points): 1.8 min on 16 vCPUs (AMD EPYC).", "Our DFT code, r²SCAN single point with band energies (12 atoms, 64 k-points, bands at 4 k-points): 17 s on 4 vCPUs (AMD EPYC).", "Our DFT code, r²SCAN DFPT Γ-point phonons, permittivity and Born charges with their ground state (12 atoms, 72 k-points, further k-points of its own for the field's response): 1.8 min on 16 vCPUs (AMD EPYC).", "pydefect, finite-size charge corrections, 11 runs: 2 s each on 4 vCPUs, summing to 22 s.", "Its runs, timed or not, include those on the perfect crystal, and the semilocal search for the defect's structures."]}}